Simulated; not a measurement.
{"formula": "Te2Se", "space_group": "P6_3mc", "property": "point defect", "of": {"defect": "Br on Se's site"}, "method": {"name": "r²SCAN+rVV10 supercell at one k-point, searched from several starting structures in PBEsol, corrected for its size, and set against HSE06's band edges", "program": "VASP 6.6.1, with our DFT code for the band edges and the permittivity, and pydefect 0.10.1 for the correction"}, "notes": ["Charges from +1 to −1 were calculated, in a supercell of 48 atoms whose images lie 10.8 Å apart. There, at one mean-value k-point, away from Γ, VASP relaxed twelve defect structures with PBEsol, and then, with r²SCAN+rVV10, the best at each charge that the defect held. A relaxation stops, often at its first step in the second functional, once it is predicted to gain under 4 meV more in the first or 8 meV in the second, and that gain is counted. One that runs out of steps may have up to 50 meV left. The size correction (after Kumagai and Oba) uses a static permittivity of 18 to 194 by axis.", "Br₂ is taken as no richer than at 1000 K and 1 bar, and all else is at 0 K.", "Only the nearest neighbours are listed, so longer bonds may be left out.", "The remaining notes are on the crystal's structure and ground state.", "Without spin–orbit coupling, a narrow gap in r²SCAN+rVV10 of a compound of Sb, Te, Hg or Tl can be too wide as well as too narrow.", "With spin–orbit coupling a gap in r²SCAN+rVV10 is usually too narrow, so it needn't be nearer the real one than the gap without."], "caution": "Some of these results are doubtful; see the notes after them.", "values": {"host_band_gap_eV": 0.8, "stable_charges": [1, 0], "transition_levels": [{"charges": "+1/0", "above_valence_band_eV": 0.8, "below_conduction_band_eV": 0.0, "kind": "shallow donor"}], "formation_energy_with_fermi_level_at_valence_band_top_eV": {"+1": 0.06, "0": 0.86, "-1": 2.0}, "formation_energy_with_fermi_level_in_mid_gap_eV": 0.46, "growth_for_these_energies": {"favours_the_defect": "most", "chemical_potentials_from_elements_at_0_K_eV": {"Br": -1.08, "Se": -0.03}, "in_equilibrium_with": ["the phases into which the crystal would decompose, in its place", "Br₂ gas at 1000 K and 1 bar", "elemental Te", "solid TeSe from the Materials Project"]}}, "structure": {"cell": {"a": 4.07, "c": 12.738}, "sites": [["Te", "2a", 0, 0, 0], ["Te", "2b", "1/3", "2/3", 0.1472], ["Se", "2b", "1/3", "2/3", 0.7738]], "relaxed_in": "r²SCAN+rVV10", "starting_structure": "a calculated one from the Open Quantum Materials Database"}, "ground_state": {"method": "r²SCAN+rVV10", "program": "our DFT code", "energy_above_hull_meV_per_atom": 56, "magnetic_order": "none"}, "notes_on_the_results": {"notes": ["Aligned by the mean electrostatic potential, HSE06's valence-band top lies 0.12 eV below r²SCAN+rVV10's, and its conduction-band bottom 0.07 eV above r²SCAN+rVV10's, whose gap is 0.60 eV with the supercell's settings. These values leave out spin–orbit coupling, which narrows the ground state's gap by 0.31 eV. Unless it is said below, a deep level stays put while those edges move, so its depth changes by that edge's shift.", "The level (+1/0) is shallow: no deeper state of its electron was found by a search that began in PBEsol, and a hydrogen-like model with a calculated band mass of 0.17 free-electron masses binds it by under 0.01 eV. No negative state was found to be stable in the gap (though the crossing (+1/−1) lies only 0.17 eV inside the conduction band).", "At a charge of +1, it has 6 Te at 3.07 to 3.66 Å, where Se had 6 Te at 2.85 to 3.72 Å.", "At a charge of −1 it or the atoms near it can rearrange, but the best such structure that was found misses being stable by 0.33 eV where it comes nearest: it has 6 Te at 3.08 to 3.70 Å, where Se had 6 Te at 2.85 to 3.72 Å.", "These energies put the crystal 47 meV per atom above its competing phases of other formulas, so it is taken as level with them, which narrows the chemical potentials' range or fixes them.", "The remaining notes are on the crystal's structure and ground state.", "The crystal's relaxation began in space group Cmc2_1 with 6 atoms in the primitive cell, and ended within 0.03 Å of the higher symmetry of space group P6_3mc.", "The crystal lies 56 meV per atom above another structure of this formula, one from our own calculations in space group C2, whose strongest bonds, judged by their lengths, form chains."], "on_the_method": {"known_error": "Twenty donors' levels were 0.15 eV from measured ones on average, but the seven deeper than 0.1 eV were 0.4 off and the worst 1.4; formation energies were 0.5 eV off for Schottky and Frenkel pairs, nearly all in halides, and a like calculation of neutral oxygen vacancies was 0.8 eV off."}}, "run_times": {"this_property": ["Our DFT code, r²SCAN single point, 2 runs (6 atoms): 11 s (48 k-points) and 18 s (243 k-points) on 4 vCPUs (AMD EPYC).", "Our DFT code, r²SCAN single point with band energies, 4 runs (6 atoms, 128 k-points): from 14 s (bands at 10 k-points) to 35 s (bands at 147 k-points) on 4 vCPUs (AMD EPYC), summing to 93 s.", "Our DFT code, HSE06 single point with band energies (6 atoms, 96 k-points, bands at 9 k-points): 2.6 min on 16 vCPUs (AMD EPYC).", "Our DFT code, r²SCAN single point with band energies (6 atoms, 96 k-points, bands at 4 k-points): 12 s on 4 vCPUs (AMD EPYC).", "Our DFT code, r²SCAN DFPT Γ-point phonons, permittivity and Born charges with their ground state (6 atoms, 243 k-points, 784-point k-mesh for the density and further k-points of its own for the field's response): 1.7 min on 16 vCPUs (AMD EPYC).", "pydefect, finite-size charge corrections, 13 runs: 2 to 3 s each on 4 vCPUs (AMD EPYC), summing to 35 s.", "Its runs, timed or not, include those on the perfect crystal, and any on an element, but not those behind its hull of competing phases."]}}